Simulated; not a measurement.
{"title": "HBr breaking the Si–Ge dimer bond of (*Ge)₂(*GeH)Si(OH), on Si₀.₅Ge₀.₅(100), with OH on each dimer's Si and H on its Ge, on alternate sides of the row, at site 4", "sort": "cleavage of a dimer bond", "process": "chemical etching, by neutral molecules or atoms in a vacuum, with no ions, light or solvent", "equation": "(*Ge)₂(*GeH)Si(OH) + HBr(g) → (*Ge)₂SiBr(OH) + *GeH₂", "notation": "A star marks an atom that is bound to the rest of the solid, a dot a dangling bond, and (g) one molecule or atom in the gas.", "surface": "Si₀.₅Ge₀.₅(100), with OH on each dimer's Si and H on its Ge, on alternate sides of the row.", "molecules": ["HBr, hydrogen bromide"], "series": [{"series": "A molecule breaks one of a surface atom's bonds (the proton's relay: none; the surface: Si₀.₅Ge₀.₅(100), with OH on each dimer's Si and H on its Ge, on alternate sides of the row; the site: 4; the bond: to *GeH (a dimer bond); the atom's end groups: (OH); the atom's bonds to the solid: 3)", "what_changes": "the etchant", "here": "HBr"}, {"series": "A molecule breaks one of a surface atom's bonds (the etchant: HBr; the proton's relay: none; the surface: Si₀.₅Ge₀.₅(100), with OH on each dimer's Si and H on its Ge, on alternate sides of the row; the site: 4; the atom's end groups: (OH); the atom's bonds to the solid: 3; the kind of bond: one to the solid)", "what_changes": "the bond", "here": "to *GeH (a dimer bond)"}, {"series": "A molecule breaks one of a surface atom's bonds (the etchant: HBr; the proton's relay: none; the atom's end groups: (OH); the atom's bonds to the solid: 3; the kind of bond: one to the solid)", "what_changes": "the surface and its site, and where an atom has unlike bonds the one that breaks", "here": "Si₀.₅Ge₀.₅(100), with OH on each dimer's Si and H on its Ge, on alternate sides of the row; site 4; (*Ge)₂(*GeH)Si(OH); bond to *GeH (a dimer bond)"}], "method": {"slab": "The slab was cut from the bulk crystal, with 7 atomic layers and an H-capped back. The lowest 2 layers and their H are held. The best arrangements from annealing with the learned potential PET-MAD-S were at most 0.01 eV lower in DFT. For this record DFT relaxed all but the 32 held atoms of the slab's 84 (Ge₂₈Si₂₈H₂₄O₄), in a periodic cell of 11.07 by 11.07 Å at 90° (1.22 nm²) that is 27.5 Å high. The cell's sides and the held atoms' places were set beforehand, with our DFT code, another plane-wave PAW code.", "dft": "Plane-wave PAW DFT in VASP 6.6.1, with a cutoff of 500 eV, a 2×2 mesh of k-points shifted from Γ by 0.5 and 0.5 of a step, Gaussian smearing of 0.01 eV and a dipole correction. Each gas is one molecule in a box, at the same cutoff. The PAW datasets are VASP's Br_GW, Ge_GW, Ge_d, H_GW, O_GW_new and Si, whose projectors are applied in real space on slabs. Of an element's two, the one with the d shell as valence is for its atoms in the bonds that the search named, those that leave, those bound to N, O or F before the step, and a gas's. Structures were converged on r²SCAN+rVV10's own forces, to 0.03 eV/Å unless a doubt says otherwise, by our optimiser, in which a learned potential only chooses the next point. Each energy is then a single point from a fresh start, with its total moment held at a whole number. Where a closed shell on a slab had orbitals that polarise easily, or a narrow gap, a start with opposed moments was tried too, and a triplet if that won, if the gap was narrow or, in r²SCAN+rVV10, if one atom had filled and empty levels close together. A molecule with a small gap was tried at other total moments. Other methods began from r²SCAN+rVV10's moments, and on a slab kept an open shell's total. The lowest state is given, and that search can miss a lower one. The values in HSE06-D3(BJ), rev-vdW-DF2 and RPBE are such single points on r²SCAN+rVV10's structures, and not those methods' own minima or saddles. RPBE has no dispersion term, so can put a state that dispersion binds, as it does a large adsorbed molecule, far too high. Short launches in RPBE start each run, seed its spins, and print the charges of r²SCAN+rVV10's orbitals, which they then hold still. Their energies and forces, of which VASP can warn, aren't used. HSE06's exact exchange is on VASP's coarser grid (PRECFOCK = Fast), which by an estimate puts about 1% of such cases off by 0.02 to 0.05 eV, or over 10% of a small value.", "search": "Paths were searched with the potential PET-MAD (PET-MAD-S 1.6, learned from r²SCAN without spin), with D3(BJ) added. From 1 choice of reacting atoms it relaxed 295 poses with the bonds half made, tried to climb from 13 of them to saddles, and drove the bonds from 78 other starts, and found 5 paths, repeats included. 2 of the lowest paths were then tried in DFT. A path, or another reaction altogether, may exist. Beside those counts, a second search from 25 new starts, with another learned potential, offered DFT one further path.", "zero_point_terms": "They are harmonic, from the vibrations of 11 atoms at and around the reacting bonds, with all the others held. DFT's are from central differences of 0.03 Å, which soften the turning of an X–H, so that a free H₂'s or HF's reads up to about 200i cm⁻¹. "}, "known_errors": ["Where 17 saddles from the same search were set against experiments, mostly for small molecules on silicon and metals, r²SCAN+rVV10's energy from the gas was off by 0.38 eV on average (70% of their mean size), and too low in 16. Against seven measured activation energies of eliminations from silanes, halodisilanes and germanes in the gas, r²SCAN+rVV10 with zero-point terms was off by 0.18 eV on average (8%), and missed our mark on the changes between like reactions (0.28 eV off, or about 100% of their mean size). On those molecules ωB97M-V (7%) and CCSD(T) (5%) met our marks. The highest step of one atom's removal didn't predict the measured activation energies of eight whole etches of Si and SiO₂, and missed our mark. Three of those, all by halogens or their atoms, had a stage for which no path to a stable product was found, and the other five were off by 0.8 eV on average (about 80%). These checks, and any counts of repeated searches, are from calculations in our DFT code, another code. The quickest 26 of 28 steps that were searched afresh in both codes had the same sort of outcome, though in one a search found only a part of the path. Their r²SCAN+rVV10 barriers and other energies differed by a mean 0.018 eV (under 2%), and by at most 0.05 eV but for two reaction energies (0.13 and 0.28 eV), whose searches probably found different products. The other 2 weren't compared.", "In a random 44 steps with a whole barrier, a harder search from another seed moved that by a mean 0.04 eV (3%), and lowered no highest saddle by over 0.05 eV, but in two it found only a barrier 0.3 or 0.5 eV (5 or 48%) higher. Of eight with a partial or stray path, it lowered one by 1.05 eV (75% of those barriers' mean). Of 11 with no barrier, it gave a saddle in one. ", "Energies are electronic ones, extrapolated to no smearing, with no zero-point, thermal or entropy terms and no spin–orbit coupling. They hold for this slab and coverage, and the slab's size wasn't varied for this case."], "doubts": ["The alloy is one random arrangement, with each layer half Ge and every dimer Si–Ge, whereas Ge gathers at a real face."], "reacting_bonds": {"mechanism_searched": "The reacting Si atom gains Br, and the Ge atom from which it parts gains H.", "where_the_product's_search_began": "directly", "bonds_to_form": ["Si53–Br85", "Ge50–H86"], "bonds_to_break": ["Br85–H86", "Si53–Ge50"]}, "outcome": "No path for this step was found, so the barrier is unknown. The search ended thus: “A fragment took another site first.” The product is the lowest that a separate search with the potential found, relaxed by DFT.", "values": [{"quantity": "barrier", "definition": "No path was found.", "eV": null}, {"quantity": "adsorption energy", "definition": "The energy of the adsorbed complex less that of the reactants apart. It's negative where the gas binds, before it reacts. Only places near the reacting sites were searched.", "eV": {"r²SCAN+rVV10": -0.46, "HSE06-D3(BJ)": -0.49, "rev-vdW-DF2": -0.45, "RPBE": -0.08}, "agreement": "The slab's 3 methods with dispersion agree on the sign, and span 0.04 eV, or 9% of r²SCAN+rVV10's value. RPBE, without dispersion, has the same sign as r²SCAN+rVV10.", "zero_point_term_to_add_eV": {"r²SCAN+rVV10": 0.06}}, {"quantity": "reaction energy", "definition": "The energy of the surface after the step less that of the reactants apart. It's negative where the step releases energy.", "eV": {"r²SCAN+rVV10": -1.05, "HSE06-D3(BJ)": -1.06, "rev-vdW-DF2": -0.95, "RPBE": -0.28}, "agreement": "The slab's 3 methods with dispersion agree on the sign, and span 0.11 eV, or 10% of r²SCAN+rVV10's value. RPBE, without dispersion, has the same sign as r²SCAN+rVV10.", "zero_point_term_to_add_eV": {"r²SCAN+rVV10": 0.07}}], "states": {"about": "All of these are r²SCAN+rVV10's, unless a key names another method. An atom's number is its place in the cell, and a bonded neighbour is any atom within about 1.3 times the sum of the covalent radii, which at a saddle can be a mere contact. Energies count from the surface before the step, with any arriving gas far away. Stiff vibrations are the harmonic ones above 1300 cm⁻¹, of the atoms around the reacting bonds alone. A slab's gap and edges are those of the whole thin slab at its k-points, surface states and underside included, so they aren't the material's own. Those points omit Γ, so they can overstate even the slab's gap, and serve only to compare states. Where a molecule has no bound empty level, its LUMO is a state of its box. The dipole is the whole cell's, and is positive where its positive end is on top. Bader's charges are left out where their basins were doubtful, and on a slab with covalent bonds between like atoms, where their signs can mislead. Hirshfeld's are on another scale, and are usually several times smaller. ", "in_order": [{"state": "the surface before the step", "is": "a minimum", "lengths_Å": {"Si53–Ge50": 2.46}, "stiff_vibrations_per_cm": [2035, 3806], "bonded_neighbours_Å": {"Ge50": "H75 1.54, Si47 2.40, Si42 2.41, Si53 2.46", "Si53": "O79 1.66, Ge46 2.39, Ge45 2.39, Ge50 2.46"}, "hirshfeld_charges_e": {"Ge50": 0.04, "Si53": 0.18}, "gap_eV": {"r²SCAN+rVV10": 1.49, "HSE06-D3(BJ)": 1.89}, "band_edges_from_the_vacuum_eV": {"r²SCAN+rVV10": {"highest_filled": -4.72, "lowest_empty": -3.23}, "HSE06-D3(BJ)": {"highest_filled": -4.98, "lowest_empty": -3.1}}, "dipole_e_Å": 0.22}, {"state": "the arriving gas", "is": "a molecule of HBr", "lengths_Å": {"Br85–H86": 1.42}, "stiff_vibrations_per_cm": [2650], "bonded_neighbours_Å": {"Br85": "H86 1.42", "H86": "Br85 1.42"}, "hirshfeld_charges_e": {"Br85": -0.09, "H86": 0.09}, "homo_lumo_gap_eV": {"r²SCAN+rVV10": 6.77, "HSE06-D3(BJ)": 7.31}}, {"state": "the adsorbed complex", "is": "a minimum off the path, the lowest that was found with the gas whole, which may lie at another site", "energy_eV": -0.46, "lengths_Å": {"Br85–H86": 1.48, "H86–O82": 1.65, "Br85–H80": 2.59}, "stiff_vibrations_per_cm": [1936, 2055, 3672], "bonded_neighbours_Å": {"H80": "O79 0.97", "O82": "H83 0.97, Si55 1.70", "Br85": "H86 1.48", "H86": "Br85 1.48"}, "hirshfeld_charges_e": {"H80": 0.12, "O82": -0.24, "Br85": -0.09, "H86": 0.06}, "gap_eV": {"r²SCAN+rVV10": 1.48, "HSE06-D3(BJ)": 1.88}, "dipole_e_Å": 0.0}, {"state": "the surface after the step", "is": "a minimum", "energy_eV": -1.05, "lengths_Å": {"Si53–Br85": 2.25, "Ge50–H86": 1.53, "Br85–H86": 2.81, "Si53–Ge50": 4.44}, "stiff_vibrations_per_cm": [2019, 2133, 3773], "bonded_neighbours_Å": {"Ge50": "H86 1.53, H75 1.55, Si47 2.39, Si42 2.40", "Si53": "O79 1.65, Br85 2.25, Ge45 2.38, Ge46 2.38", "Br85": "Si53 2.25", "H86": "Ge50 1.53"}, "hirshfeld_charges_e": {"Ge50": 0.09, "Si53": 0.22, "Br85": -0.08, "H86": -0.07}, "gap_eV": {"r²SCAN+rVV10": 1.52, "HSE06-D3(BJ)": 1.92}, "band_edges_from_the_vacuum_eV": {"r²SCAN+rVV10": {"highest_filled": -4.92, "lowest_empty": -3.4}, "HSE06-D3(BJ)": {"highest_filled": -5.18, "lowest_empty": -3.26}}, "dipole_e_Å": 0.08}]}, "structures": {"about": "Positions in Å of the reacting groups and the atoms that hold them, with the vacuum along +z. The minima and saddles are r²SCAN+rVV10's. The slab is periodic in its plane, so two bonded atoms may be printed a cell apart.", "the surface before the step": "Si42 6.98 6.84 13.84; Ge45 9.64 4.22 13.86; Ge46 12.36 6.98 13.94; Si47 9.76 9.61 13.94; Ge50 8.79 7.77 15.13; Si53 10.53 6.03 15.15; H75 8.36 8.12 16.56; O79 10.87 5.49 16.68", "the surface after the step": "Si42 6.93 6.86 13.86; Ge45 9.64 4.17 13.86; Ge46 12.40 6.98 13.97; Si47 9.75 9.67 13.94; Ge50 8.05 8.53 15.16; Si53 11.17 5.38 15.23; H75 6.95 9.62 15.25; O79 12.19 4.19 15.76; Br85 10.29 6.23 17.12; H86 8.34 8.18 16.62"}, "run_times": ["search for the step's paths with the learned potential PET-MAD and D3(BJ), 2 runs (86 atoms): 4,839 to 7,486 s each on 16 vCPUs (AMD EPYC, Intel Xeon).", "starts for a second search with the learned potential PET-MAD and D3(BJ), 2 runs (86 atoms): 231 to 309 s each on 8 vCPUs (AMD EPYC, Intel Xeon).", "searches for saddles and their ends with a learned potential, and not DFT, 2 runs (86 atoms): 43 to 75 s each on one shared H100.", "single points on a second search's paths with the learned potential PET-MAD and D3(BJ), 2 runs (86 atoms): 38 to 63 s each on 4 vCPUs (AMD EPYC, Intel Xeon).", "r²SCAN+rVV10 relaxation in VASP, with the learned potential PET-MAD choosing the steps, 9 runs (84 to 86 atoms): 411 to 1,596 s each on 32 vCPUs (AMD EPYC, Intel Xeon).", "r²SCAN+rVV10 single point in VASP, after a rough start in RPBE, 9 runs (84 to 86 atoms): 269 to 497 s each on 32 vCPUs (AMD EPYC, Intel Xeon).", "r²SCAN+rVV10 relaxation of a molecule in VASP, with the learned potential PET-MAD choosing the steps (2 atoms): 61 s on 8 vCPUs (AMD EPYC).", "r²SCAN+rVV10 single point of a molecule in VASP, after a rough start in RPBE (2 atoms): 95 s on 8 vCPUs (AMD EPYC).", "r²SCAN+rVV10 search for saddles and their ends in VASP, with the learned potential PET-MAD choosing the steps, 2 runs (86 atoms): 8,842 to 11,967 s each on 32 vCPUs (AMD EPYC, Intel Xeon).", "search for the lowest product with the learned potential PET-MAD and D3(BJ) (86 atoms): 224 s on 16 vCPUs (Intel Xeon).", "rev-vdW-DF2 single point of a molecule in VASP, after a rough start in RPBE (2 atoms): 32 s on 8 vCPUs (AMD EPYC).", "RPBE single point of a molecule in VASP, after a rough start in RPBE (2 atoms): 15 s on 8 vCPUs (AMD EPYC).", "HSE06-D3(BJ) single point of a molecule in VASP, after a rough start in RPBE (2 atoms): 23 s on 8 vCPUs (AMD EPYC).", "rev-vdW-DF2 single point in VASP, after a rough start in RPBE, 4 runs (84 to 86 atoms): 258 to 307 s each on 16 vCPUs (AMD EPYC, Intel Xeon).", "RPBE single point in VASP, after a rough start in RPBE, 4 runs (84 to 86 atoms): 214 to 354 s each on 16 vCPUs (AMD EPYC, Intel Xeon).", "HSE06-D3(BJ) single point in VASP, after a rough start in RPBE, 4 runs (84 to 86 atoms): 789 to 1,283 s each on 32 vCPUs (AMD EPYC).", "r²SCAN+rVV10 force constants by finite differences in VASP, 4 runs (84 to 86 atoms): 4,991 to 8,699 s each on 32 vCPUs (AMD EPYC).", "r²SCAN+rVV10 force constants by finite differences in VASP (2 atoms): 238 s on 8 vCPUs (AMD EPYC)."]}